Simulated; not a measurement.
{"formula": "Ca2Eu2P2O", "space_group": "I4/mmm", "property": "magnetic ground state among collinear orders", "method": {"name": "r²SCAN", "program": "dft", "known_error": "On compounds whose moments are Eu's in our tests, it told rightly whether a magnet has a net moment or is an antiferromagnet in 40 of 65, gave a net moment to 25 of the 51 antiferromagnets, and gave moments to all 6 that have no magnetic order. Its competing phases and elements may have used any of our builds. Put on one zero, their energies agreed within 0.13 meV per atom in nine of ten, but about one magnetic run in fifty ended in another state."}, "notes": ["The moments are spins alone, and a site's is that within a sphere whose radius is about 0.4 of its atom's shortest bond.", "The polarisation is averaged over about 0.1 eV.", "r²SCAN can make the volume of a compound of divalent Eu 5% too small.", "r²SCAN can choose the wrong magnetic order in a metal."], "caution": "Some of these results are doubtful; see the notes after them.", "values": {"magnetic_order": "ferromagnetic", "kind_of_order_is_decided_in_this_method": false, "net_moment_μB_per_formula_unit": 14.0, "magnetisation_T": 1.03, "site_moments_μB": {"Eu": 6.77, "P": -0.08}, "spin_polarisation_at_fermi_level_percent": 97, "list_of_orders": [{"order": "parallel spins", "energy_meV_per_magnetic_atom": 0}, {"order": "spins opposed in none of the Eu–Eu pairs at 3.99 Å, none at 4.51 Å and all at 5.40 Å", "energy_meV_per_magnetic_atom": 0.9}, {"order": "spins opposed in 1/4 of the Eu–Eu pairs at 3.99 Å, 1/4 at 4.51 Å and half at 5.40 Å", "energy_meV_per_magnetic_atom": 9.0}, {"order": "spins opposed in half of the Eu–Eu pairs at 3.99 Å, half at 4.51 Å and none at 5.40 Å", "energy_meV_per_magnetic_atom": 15.4}]}, "structure": {"cell": {"a": 4.512, "c": 15.58}, "sites": [["Ca", "4c", 0, 0.5, 0], ["Eu", "4e", 0, 0, 0.1732], ["P", "4e", 0, 0, 0.3666], ["O", "2a", 0, 0, 0]], "relaxed_in": "r²SCAN", "starting_structure": "a calculated one from the Open Quantum Materials Database"}, "ground_state": {"method": "r²SCAN", "program": "dft", "energy_above_hull_meV_per_atom": 0}, "notes_on_the_results": {"notes": ["By their coarse meshes of k-points, the list's energies can be several meV off.", "The magnetic order is undecided, since the lowest states are too close to rank with confidence. One of them has opposed spins and no net moment, and the values are for another. The pairs that O bridges at over 140° are Eu–O–Eu at 5.40 Å (180°).", "This is the lowest state found from nine collinear starts. The list's distances and energies, per Eu, are from rougher runs with fewer k-points, on the structure relaxed from parallel spins. With the full k-points, and relaxed only where that promised a gain, the best other state lies 0.8 meV per Eu higher. The list leaves out further states, from +15.7 up.", "The minority spin has a gap of 1.45 eV, with the Fermi level within 0.05 eV of its upper edge. r²SCAN puts europium's filled 4f states too high, which often closes a gap, and then makes its magnetic order and spin polarisation unreliable. In that functional the crystal's electrons nearly fill whole bands, so the real one may well be a semiconductor."]}}